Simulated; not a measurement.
{"formula": "C5H5N5", "space_group": "P2_1/c", "property": "effective masses", "method": {"name": "r²SCAN+rVV10 without spin–orbit coupling or phonons, as the bare bands' conductivity masses, averaged over each edge's carriers at 300 K", "program": "The DFT code and BoltzTraP2 26.3.1"}, "notes": ["A carrier's mass is the harmonic mean over directions.", "The distance to the next band is the least at one k-point, among the states within 0.1 eV of the edge.", "Values are capped at 50 mₑ. A heavier mass is only rough, and the interpolation's noise can make it far too light.", "Coordinates of k are in the reciprocal axes of the conventional cell.", "The remaining notes are on the crystal's structure and ground state.", "In a crystal of molecules, the gap in r²SCAN+rVV10 was typically 35 to 45% narrower than by G₀W₀ in our tests."], "caution": "The crystal's structure or ground state is in some doubt; see the notes after the results.", "values": {"electron_mass_mₑ": 3.5, "electron_masses_by_direction_mₑ": {"at 9° from a": 1.9, "along b": 5.1, "at 9° from the normal to the ab plane": 8.0}, "electron_density_of_states_mass_mₑ": 5.3, "effective_density_of_conduction_states_at_300_K_per_cm3": 3e+20, "conduction_bottom_at": "near k = (0, 0.25, 0)", "distance_to_the_next_conduction_band_eV": 0.0, "hole_mass_mₑ": 5.1, "hole_masses_by_direction_mₑ": {"along c": 2.8, "along b": 4.2, "normal to the bc plane": "over 50"}, "hole_density_of_states_mass_mₑ": 5.2, "effective_density_of_valence_states_at_300_K_per_cm3": 3e+20, "valence_top_at": "zone-boundary point k = (0.5, 0, 0)", "distance_to_the_next_valence_band_eV": 0.05}, "structure": {"cell": {"a": 10.32, "b": 7.494, "c": 7.314, "beta": 98.3}, "sites": [["C", "4e", 0.074, 0.0741, 0.3451], ["C", "4e", 0.2469, 0.1933, 0.5065], ["C", "4e", 0.2443, 0.7205, 0.4108], ["C", "4e", 0.3502, 0.6285, 0.3674], ["C", "4e", 0.3951, 0.5954, 0.8259], ["H", "4e", 0.0143, -0.0223, 0.2613], ["H", "4e", 0.1552, 0.6833, 0.462], ["H", "4e", 0.347, 0.2099, 0.5738], ["H", "4e", 0.3658, 0.0138, 0.8735], ["H", "4e", 0.4387, 0.0301, 0.2934], ["N", "4e", 0.042, 0.2332, 0.3966], ["N", "4e", 0.1522, 0.19, -0.0037], ["N", "4e", 0.2016, 0.0424, 0.4137], ["N", "4e", 0.2754, 0.6037, 0.8833], ["N", "4e", 0.443, 0.743, 0.3165]], "relaxed_in": "r²SCAN+rVV10", "starting_structure": "a measured one from the Crystallography Open Database"}, "ground_state": {"method": "r²SCAN+rVV10", "program": "dft", "energy_above_hull_meV_per_atom": 347, "magnetic_order": "none"}, "notes_on_the_results": {"notes": ["Holes, whose edge lies at the zone-boundary point k = (0.5, 0, 0): 2.84 mₑ along c, 4.22 along b and 200 normal to the bc plane, with a harmonic mean of 5.05. Their density-of-states mass, with all bands and valleys, is 5.18 mₑ. At the edge's own wavevector, the next band lies 0.23 eV lower. Among the states within 0.1 eV of the edge, that vertical distance falls to about 0.05 eV.", "The remaining notes are on the crystal's structure and ground state.", "The crystal's relaxation moved far from the starting structure.", "Its volume ends 10% smaller and its cell's c ends 18% shorter than in the measured structure from which it began. The calculation leaves out thermal and zero-point expansion.", "Another structure of this formula, a measured one (COD 7017744) in space group P2_1/c too, made of separate C₅H₅N₅ molecules whose atoms are bonded differently, lies 168 meV per atom below the crystal."], "on_the_method": {"known_error": "We have no test on crystals of molecules or on bands as narrow as its electrons' and holes', whose masses depend strongly on the functional, and whose real carriers often hop as small polarons."}}, "run_times": {"this_property": ["r²SCAN+rVV10 single point with band energies, 7 runs (60 atoms, 24 k-points): from 12 s (bands at 1 k-point) to 78 s (bands at 320 k-points) on 16 vCPUs (Intel Xeon), summing to 4.7 min.", "BoltzTraP2, band interpolation and Boltzmann transport (60 atoms, 8 bands, 547 irreducible k-points): 13 s on 4 vCPUs (AMD EPYC).", "Together these used 76 vCPU-minutes."]}}